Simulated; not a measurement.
{"formula": "Zr3Ge", "space_group": "P4_2/n", "property": "surface energy and work function", "of": {"face": "(0 0 1)", "termination": "Zr, with Zr at 0.14 Å and ZrGe at 1.15 Å beneath it as cut"}, "method": {"name": "r²SCAN on a slab", "program": "dft", "known_error": "In our r²SCAN tests, work functions were 0.2 eV too low on average and up to 0.7 (37 faces of 16 crystals), and five elements' mean surface energies within 21% of measurement; compounds' are untested."}, "notes": ["The surface stress is rough: in our test on one face of a metal, it went from 0.8 to 1.9 N/m with the mesh and the thickness.", "The cut parts a slightly buckled plane of atoms, and a face that ends in the whole plane can have very different values.", "The cut breaks 35.7 Zr–Zr (3.07 to 3.78 Å) and 13.0 Zr–Ge (2.79 to 2.88 Å) bonds per nm², for the two new faces together.", "The slab is bare and stoichiometric. A learned potential (PET-OMat) chose its cut and starting positions, from which r²SCAN relaxed it. A reconstruction may have been missed, and no other thickness was tried."], "structure": {"origin_choice": 2, "cell": {"a": 11.108, "c": 5.475}, "sites": [["Zr", "8g", 0.0342, 0.5701, 0.2425], ["Zr", "8g", 0.1106, 0.2229, 0.0287], ["Zr", "8g", 0.1434, 0.6682, 0.7174], ["Ge", "8g", 0.0454, 0.2083, 0.5371]], "relaxed_in": "r²SCAN", "starting_structure": "a calculated one from the Materials Project", "slab": {"atoms": 64, "thickness_A": 11.0, "surface_cell": {"a": 11.11, "b": 11.11, "gamma": 90.0}}}, "values": {"surface_energy_J_per_m2": 1.91, "work_function_eV": 3.28, "tensile_surface_stress_averaged_over_directions_N_per_m": 1.6, "outer_atoms_move_out_from_slab_middle_A": {"Zr": -0.11}}, "ground_state": {"method": "r²SCAN", "program": "dft", "energy_above_hull_meV_per_atom": 8, "magnetic_order": "none"}, "notes_on_the_results": {"notes": ["Another cut of this face gives 1.78 J/m²."]}, "run_times": {"this_property": ["The learned potential PET-OMat, first guess at the structure, which DFT may not use (32 atoms): 7 s on 4 vCPUs (Intel Xeon).", "The learned potential PET-OMat, screening and relaxations of candidate slabs, 4 runs: from 64 s (at most 112 atoms, 1 face) to 4.2 min (at most 112 atoms, 12 faces) on 16 vCPUs (AMD EPYC), summing to 9.6 min.", "r²SCAN relaxation in a fixed cell, 5 runs (cell with vacuum): from 58 s (32 atoms, 28 k-points, 6 steps) to 3.1 min (64 atoms, 16 k-points, 7 steps) on 16 vCPUs (AMD EPYC), summing to 8.5 min.", "r²SCAN single point, 8 runs: from 35 s (32 atoms, 300 k-points) to 2.0 min (64 atoms, 25 k-points, cell with vacuum) on 16 vCPUs (AMD EPYC), summing to 9.8 min.", "Together these used 7.5 vCPU-hours.", "These runs were for 5 cuts of its faces together."]}}